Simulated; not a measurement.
{"series": "On SnF₄(001), one Sn atom takes one CH₃ after another", "what_changes": "their number", "about": "These values are gathered from the members' own records, and the series may have further members that aren't given here. A pair of members is compared in the methods that have both. The methods disagree on it if two put it in opposite orders, each by more than any stated margin, and it's otherwise too close to tell if one is within that margin. Signs are counted likewise. A percentage is null where the mean size is within the margin. Agreement between methods doesn't show that they're right.", "quantities": [{"quantity": "the energy to take up the last ligand from its acid, in eV", "methods_and_checks": ["A model of a step in thermal atomic layer etching. Materials and reagents are varied systematically, so this pair needn't be a known or workable etch. Each value is the energy of its equation's right side less the left, so a large positive one is a very unfavourable step. What isn't in square brackets is a gas. Each gas is the one written molecule, though some would condense or form dimers, as those of Al and Ga do strongly. Plane-wave PAW DFT, with no zero-point terms. Learned potentials proposed the structures, r²SCAN+rVV10 converged them, and any other method is a single point on those. RPBE has no dispersion term, so can put a state that dispersion binds, as it does a large adsorbed molecule, far too high. This sort missed our check against the temperatures at which chlorosilanes and TiCl₄ begin to etch fluoride powders, which tests only an order. Over 17 cases, the energy of an atom's whole removal from one flat face in r²SCAN+rVV10 put 28 of 38 like pairs (74%) in the measured order, where the mark was 75% and chance gives 50%. Those cases rest on seven slabs, and no other ligand or sort of surface was tested. With two or more ligands on the atom, one search alone can miss a far lower form. "], "members": [{"member": "1", "note": "[surface] + CH₄ → [Sn with 1 CH₃] + HF.", "r²SCAN+rVV10": 0.17, "HSE06-D3(BJ)": -0.03, "rev-vdW-DF2": 0.03, "RPBE": 0.22, "ωB97M-V": 0.03}, {"member": "2", "note": "[Sn with 1 CH₃] + CH₄ → [Sn with 2 CH₃] + HF. With 2 CH₃, 1 CH₃ lies under the surface, and no way there was calculated. So that state's energy isn't that of binding on top. By a learned potential, the surface with 2 CH₃ on its Sn atom and 2 F fewer is metastable by about 1.4 eV.", "r²SCAN+rVV10": 1.28, "HSE06-D3(BJ)": 0.88, "rev-vdW-DF2": 0.9, "RPBE": 0.8, "ωB97M-V": 1.11}, {"member": "3", "note": "No reliable value was found."}, {"member": "4", "note": "No reliable value was found."}], "agreement": {"margin": 0.03, "all methods but RPBE": {"on_each_member's_sign": {"agree": 1, "disagree": 0, "too_close_to_tell": 1}, "on_each_pair's_order": {"agree": 1, "disagree": 0}}, "all methods": {"on_each_member's_sign": {"agree": 1, "disagree": 0, "too_close_to_tell": 1}, "on_each_pair's_order": {"agree": 1, "disagree": 0}}, "HSE06-D3(BJ) against r²SCAN+rVV10": {"on_each_member's_sign": {"agree": 1, "disagree": 0, "too_close_to_tell": 1}, "on_each_pair's_order": {"agree": 1, "disagree": 0}, "mean_difference": -0.3, "mean_absolute_difference_as_percent_of_the_mean_size": 41.4, "mean_absolute_difference_in_changes_between_members_as_percent_of_their_mean_size": 18.0}, "rev-vdW-DF2 against r²SCAN+rVV10": {"on_each_member's_sign": {"agree": 1, "disagree": 0, "too_close_to_tell": 1}, "on_each_pair's_order": {"agree": 1, "disagree": 0}, "mean_difference": -0.26, "mean_absolute_difference_as_percent_of_the_mean_size": 35.9, "mean_absolute_difference_in_changes_between_members_as_percent_of_their_mean_size": 21.6}, "ωB97M-V against r²SCAN+rVV10": {"on_each_member's_sign": {"agree": 1, "disagree": 0, "too_close_to_tell": 1}, "on_each_pair's_order": {"agree": 1, "disagree": 0}, "mean_difference": -0.155, "mean_absolute_difference_as_percent_of_the_mean_size": 21.4, "mean_absolute_difference_in_changes_between_members_as_percent_of_their_mean_size": 2.7}, "RPBE against r²SCAN+rVV10": {"on_each_member's_sign": {"agree": 2, "disagree": 0}, "on_each_pair's_order": {"agree": 1, "disagree": 0}, "mean_difference": -0.215, "mean_absolute_difference_as_percent_of_the_mean_size": 36.6, "mean_absolute_difference_in_changes_between_members_as_percent_of_their_mean_size": 47.7}}}, {"quantity": "the energy for the atom to leave with its ligands, in eV", "methods_and_checks": ["A model of a step in thermal atomic layer etching. Materials and reagents are varied systematically, so this pair needn't be a known or workable etch. Each value is the energy of its equation's right side less the left, so a large positive one is a very unfavourable step. What isn't in square brackets is a gas. Each gas is the one written molecule, though some would condense or form dimers, as those of Al and Ga do strongly. Plane-wave PAW DFT, with no zero-point terms. Learned potentials proposed the structures, r²SCAN+rVV10 converged them, and any other method is a single point on those. RPBE has no dispersion term, so can put a state that dispersion binds, as it does a large adsorbed molecule, far too high. This sort missed our check against the temperatures at which chlorosilanes and TiCl₄ begin to etch fluoride powders, which tests only an order. Over 17 cases, the energy of an atom's whole removal from one flat face in r²SCAN+rVV10 put 28 of 38 like pairs (74%) in the measured order, where the mark was 75% and chance gives 50%. Those cases rest on seven slabs, and no other ligand or sort of surface was tested. With two or more ligands on the atom, one search alone can miss a far lower form. "], "members": [{"member": "1", "note": "[Sn with 1 CH₃] → [vacancy] + SnF₃(CH₃).", "r²SCAN+rVV10": 4.7, "HSE06-D3(BJ)": 4.23, "rev-vdW-DF2": 3.46, "RPBE": 1.52, "ωB97M-V": 4.47}, {"member": "2", "note": "[Sn with 2 CH₃] → [vacancy] + SnF₂(CH₃)₂. With 2 CH₃, 1 CH₃ lies under the surface, and no way there was calculated. So that state's energy isn't that of binding on top. By a learned potential, the surface with 2 CH₃ on its Sn atom and 2 F fewer is metastable by about 1.4 eV.", "r²SCAN+rVV10": 4.19, "HSE06-D3(BJ)": 3.97, "rev-vdW-DF2": 3.25, "RPBE": 1.44, "ωB97M-V": 4.04}, {"member": "3", "note": "No reliable value was found."}, {"member": "4", "note": "[Sn with 4 CH₃] → [vacancy] + Sn(CH₃)₄. On the surface SnC₄H₁₂ is held as a cation, with a Bader charge of +0.7. With 4 CH₃, the Sn atom has moved 2.1 Å from its site, and is already partly removed. By a learned potential, the surface with 4 CH₃ on its Sn atom and 4 F fewer is metastable by about 2.2 eV. Its own record lists a doubt.", "r²SCAN+rVV10": 2.58, "HSE06-D3(BJ)": 2.32, "rev-vdW-DF2": 1.93, "RPBE": 0.09, "ωB97M-V": 2.26}], "agreement": {"margin": 0.03, "all methods but RPBE": {"on_each_member's_sign": {"agree": 3, "disagree": 0}, "on_each_pair's_order": {"agree": 3, "disagree": 0}}, "all methods": {"on_each_member's_sign": {"agree": 3, "disagree": 0}, "on_each_pair's_order": {"agree": 3, "disagree": 0}}, "HSE06-D3(BJ) against r²SCAN+rVV10": {"on_each_member's_sign": {"agree": 3, "disagree": 0}, "on_each_pair's_order": {"agree": 3, "disagree": 0}, "mean_difference": -0.317, "mean_absolute_difference_as_percent_of_the_mean_size": 8.3, "mean_absolute_difference_in_changes_between_members_as_percent_of_their_mean_size": 11.8}, "rev-vdW-DF2 against r²SCAN+rVV10": {"on_each_member's_sign": {"agree": 3, "disagree": 0}, "on_each_pair's_order": {"agree": 3, "disagree": 0}, "mean_difference": -0.943, "mean_absolute_difference_as_percent_of_the_mean_size": 24.7, "mean_absolute_difference_in_changes_between_members_as_percent_of_their_mean_size": 27.8}, "ωB97M-V against r²SCAN+rVV10": {"on_each_member's_sign": {"agree": 3, "disagree": 0}, "on_each_pair's_order": {"agree": 3, "disagree": 0}, "mean_difference": -0.233, "mean_absolute_difference_as_percent_of_the_mean_size": 6.1, "mean_absolute_difference_in_changes_between_members_as_percent_of_their_mean_size": 8.0}, "RPBE against r²SCAN+rVV10": {"on_each_member's_sign": {"agree": 3, "disagree": 0}, "on_each_pair's_order": {"agree": 3, "disagree": 0}, "mean_difference": -2.81, "mean_absolute_difference_as_percent_of_the_mean_size": 73.4, "mean_absolute_difference_in_changes_between_members_as_percent_of_their_mean_size": 32.5}}}, {"quantity": "the energy of the whole removal from this site, in eV", "methods_and_checks": ["A model of a step in thermal atomic layer etching. Materials and reagents are varied systematically, so this pair needn't be a known or workable etch. Each value is the energy of its equation's right side less the left, so a large positive one is a very unfavourable step. What isn't in square brackets is a gas. Each gas is the one written molecule, though some would condense or form dimers, as those of Al and Ga do strongly. Plane-wave PAW DFT, with no zero-point terms. Learned potentials proposed the structures, r²SCAN+rVV10 converged them, and any other method is a single point on those. RPBE has no dispersion term, so can put a state that dispersion binds, as it does a large adsorbed molecule, far too high. This sort missed our check against the temperatures at which chlorosilanes and TiCl₄ begin to etch fluoride powders, which tests only an order. Over 17 cases, the energy of an atom's whole removal from one flat face in r²SCAN+rVV10 put 28 of 38 like pairs (74%) in the measured order, where the mark was 75% and chance gives 50%. Those cases rest on seven slabs, and no other ligand or sort of surface was tested. With two or more ligands on the atom, one search alone can miss a far lower form. "], "members": [{"member": "1", "note": "[surface] + CH₄ → [vacancy] + SnF₃(CH₃) + HF.", "r²SCAN+rVV10": 4.87, "HSE06-D3(BJ)": 4.2, "rev-vdW-DF2": 3.49, "RPBE": 1.73, "ωB97M-V": 4.5}, {"member": "2", "note": "[surface] + 2 CH₄ → [vacancy] + SnF₂(CH₃)₂ + 2 HF.", "r²SCAN+rVV10": 5.64, "HSE06-D3(BJ)": 4.82, "rev-vdW-DF2": 4.18, "RPBE": 2.46, "ωB97M-V": 5.17}, {"member": "3", "note": "[surface] + 3 CH₄ → [vacancy] + SnF(CH₃)₃ + 3 HF.", "r²SCAN+rVV10": 6.72, "HSE06-D3(BJ)": 5.73, "rev-vdW-DF2": 5.19, "RPBE": 3.48, "ωB97M-V": 6.14}, {"member": "4", "note": "[surface] + 4 CH₄ → [vacancy] + Sn(CH₃)₄ + 4 HF. Its own record lists a doubt.", "r²SCAN+rVV10": 7.9, "HSE06-D3(BJ)": 6.75, "rev-vdW-DF2": 6.31, "RPBE": 4.63, "ωB97M-V": 7.22}], "agreement": {"margin": 0.03, "all methods but RPBE": {"on_each_member's_sign": {"agree": 4, "disagree": 0}, "on_each_pair's_order": {"agree": 6, "disagree": 0}}, "all methods": {"on_each_member's_sign": {"agree": 4, "disagree": 0}, "on_each_pair's_order": {"agree": 6, "disagree": 0}}, "HSE06-D3(BJ) against r²SCAN+rVV10": {"on_each_member's_sign": {"agree": 4, "disagree": 0}, "on_each_pair's_order": {"agree": 6, "disagree": 0}, "mean_difference": -0.907, "mean_absolute_difference_as_percent_of_the_mean_size": 14.4, "mean_absolute_difference_in_changes_between_members_as_percent_of_their_mean_size": 15.8}, "rev-vdW-DF2 against r²SCAN+rVV10": {"on_each_member's_sign": {"agree": 4, "disagree": 0}, "on_each_pair's_order": {"agree": 6, "disagree": 0}, "mean_difference": -1.49, "mean_absolute_difference_as_percent_of_the_mean_size": 23.7, "mean_absolute_difference_in_changes_between_members_as_percent_of_their_mean_size": 6.9}, "ωB97M-V against r²SCAN+rVV10": {"on_each_member's_sign": {"agree": 4, "disagree": 0}, "on_each_pair's_order": {"agree": 6, "disagree": 0}, "mean_difference": -0.525, "mean_absolute_difference_as_percent_of_the_mean_size": 8.4, "mean_absolute_difference_in_changes_between_members_as_percent_of_their_mean_size": 10.2}, "RPBE against r²SCAN+rVV10": {"on_each_member's_sign": {"agree": 4, "disagree": 0}, "on_each_pair's_order": {"agree": 6, "disagree": 0}, "mean_difference": -3.21, "mean_absolute_difference_as_percent_of_the_mean_size": 51.1, "mean_absolute_difference_in_changes_between_members_as_percent_of_their_mean_size": 4.4}}}, {"quantity": "the energy of the whole removal from the bulk crystal, in eV", "methods_and_checks": ["A model of a step in thermal atomic layer etching. Materials and reagents are varied systematically, so this pair needn't be a known or workable etch. Each value is the energy of its equation's right side less the left, so a large positive one is a very unfavourable step. What isn't in square brackets is a gas. Each gas is the one written molecule, though some would condense or form dimers, as those of Al and Ga do strongly. Plane-wave PAW DFT, with no zero-point terms. Learned potentials proposed the structures, r²SCAN+rVV10 converged them, and any other method is a single point on those. RPBE has no dispersion term, so can put a state that dispersion binds, as it does a large adsorbed molecule, far too high. This sort missed our check against the temperatures at which chlorosilanes and TiCl₄ begin to etch fluoride powders, which tests only an order. Over 17 cases, the energy of an atom's whole removal from one flat face in r²SCAN+rVV10 put 28 of 38 like pairs (74%) in the measured order, where the mark was 75% and chance gives 50%. Those cases rest on seven slabs, and no other ligand or sort of surface was tested. With two or more ligands on the atom, one search alone can miss a far lower form. "], "members": [{"member": "1", "note": "[Sn's share of the crystal] + CH₄ → SnF₃(CH₃) + HF.", "r²SCAN+rVV10": 2.44, "HSE06-D3(BJ)": 1.9, "rev-vdW-DF2": 1.68, "RPBE": 0.56, "ωB97M-V": 2.17}, {"member": "2", "note": "[Sn's share of the crystal] + 2 CH₄ → SnF₂(CH₃)₂ + 2 HF.", "r²SCAN+rVV10": 3.21, "HSE06-D3(BJ)": 2.52, "rev-vdW-DF2": 2.37, "RPBE": 1.29, "ωB97M-V": 2.84}, {"member": "3", "note": "[Sn's share of the crystal] + 3 CH₄ → SnF(CH₃)₃ + 3 HF.", "r²SCAN+rVV10": 4.28, "HSE06-D3(BJ)": 3.43, "rev-vdW-DF2": 3.38, "RPBE": 2.31, "ωB97M-V": 3.8}, {"member": "4", "note": "[Sn's share of the crystal] + 4 CH₄ → Sn(CH₃)₄ + 4 HF. Its own record lists a doubt.", "r²SCAN+rVV10": 5.47, "HSE06-D3(BJ)": 4.45, "rev-vdW-DF2": 4.49, "RPBE": 3.46, "ωB97M-V": 4.89}], "agreement": {"margin": 0.03, "all methods but RPBE": {"on_each_member's_sign": {"agree": 4, "disagree": 0}, "on_each_pair's_order": {"agree": 6, "disagree": 0}}, "all methods": {"on_each_member's_sign": {"agree": 4, "disagree": 0}, "on_each_pair's_order": {"agree": 6, "disagree": 0}}, "HSE06-D3(BJ) against r²SCAN+rVV10": {"on_each_member's_sign": {"agree": 4, "disagree": 0}, "on_each_pair's_order": {"agree": 6, "disagree": 0}, "mean_difference": -0.775, "mean_absolute_difference_as_percent_of_the_mean_size": 20.1, "mean_absolute_difference_in_changes_between_members_as_percent_of_their_mean_size": 15.7}, "rev-vdW-DF2 against r²SCAN+rVV10": {"on_each_member's_sign": {"agree": 4, "disagree": 0}, "on_each_pair's_order": {"agree": 6, "disagree": 0}, "mean_difference": -0.87, "mean_absolute_difference_as_percent_of_the_mean_size": 22.6, "mean_absolute_difference_in_changes_between_members_as_percent_of_their_mean_size": 7.1}, "ωB97M-V against r²SCAN+rVV10": {"on_each_member's_sign": {"agree": 4, "disagree": 0}, "on_each_pair's_order": {"agree": 6, "disagree": 0}, "mean_difference": -0.425, "mean_absolute_difference_as_percent_of_the_mean_size": 11.0, "mean_absolute_difference_in_changes_between_members_as_percent_of_their_mean_size": 10.2}, "RPBE against r²SCAN+rVV10": {"on_each_member's_sign": {"agree": 4, "disagree": 0}, "on_each_pair's_order": {"agree": 6, "disagree": 0}, "mean_difference": -1.94, "mean_absolute_difference_as_percent_of_the_mean_size": 50.5, "mean_absolute_difference_in_changes_between_members_as_percent_of_their_mean_size": 4.3}}}, {"quantity": "the energy to take up the last ligand from another reagent, in eV", "methods_and_checks": ["A model of a step in thermal atomic layer etching. Materials and reagents are varied systematically, so this pair needn't be a known or workable etch. Each value is the energy of its equation's right side less the left, so a large positive one is a very unfavourable step. What isn't in square brackets is a gas. Each gas is the one written molecule, though some would condense or form dimers, as those of Al and Ga do strongly. Plane-wave PAW DFT, with no zero-point terms. Learned potentials proposed the structures, r²SCAN+rVV10 converged them, and any other method is a single point on those. RPBE has no dispersion term, so can put a state that dispersion binds, as it does a large adsorbed molecule, far too high. This sort missed our check against the temperatures at which chlorosilanes and TiCl₄ begin to etch fluoride powders, which tests only an order. Over 17 cases, the energy of an atom's whole removal from one flat face in r²SCAN+rVV10 put 28 of 38 like pairs (74%) in the measured order, where the mark was 75% and chance gives 50%. Those cases rest on seven slabs, and no other ligand or sort of surface was tested. With two or more ligands on the atom, one search alone can miss a far lower form. "], "members": [{"member": "1", "note": "[surface] + Al(CH₃)₃ → [Sn with 1 CH₃] + AlF(CH₃)₂.", "r²SCAN+rVV10": -2.0, "HSE06-D3(BJ)": -2.07, "rev-vdW-DF2": -2.07, "RPBE": -1.84, "ωB97M-V": -2.08}, {"member": "2", "note": "[Sn with 1 CH₃] + Al(CH₃)₃ → [Sn with 2 CH₃] + AlF(CH₃)₂. With 2 CH₃, 1 CH₃ lies under the surface, and no way there was calculated. So that state's energy isn't that of binding on top. By a learned potential, the surface with 2 CH₃ on its Sn atom and 2 F fewer is metastable by about 1.4 eV.", "r²SCAN+rVV10": -0.89, "HSE06-D3(BJ)": -1.16, "rev-vdW-DF2": -1.2, "RPBE": -1.26, "ωB97M-V": -1.01}, {"member": "3", "note": "No reliable value was found."}, {"member": "4", "note": "No reliable value was found."}], "agreement": {"margin": 0.03, "all methods but RPBE": {"on_each_member's_sign": {"agree": 2, "disagree": 0}, "on_each_pair's_order": {"agree": 1, "disagree": 0}}, "all methods": {"on_each_member's_sign": {"agree": 2, "disagree": 0}, "on_each_pair's_order": {"agree": 1, "disagree": 0}}, "HSE06-D3(BJ) against r²SCAN+rVV10": {"on_each_member's_sign": {"agree": 2, "disagree": 0}, "on_each_pair's_order": {"agree": 1, "disagree": 0}, "mean_difference": -0.17, "mean_absolute_difference_as_percent_of_the_mean_size": 11.8, "mean_absolute_difference_in_changes_between_members_as_percent_of_their_mean_size": 18.0}, "rev-vdW-DF2 against r²SCAN+rVV10": {"on_each_member's_sign": {"agree": 2, "disagree": 0}, "on_each_pair's_order": {"agree": 1, "disagree": 0}, "mean_difference": -0.19, "mean_absolute_difference_as_percent_of_the_mean_size": 13.1, "mean_absolute_difference_in_changes_between_members_as_percent_of_their_mean_size": 21.6}, "ωB97M-V against r²SCAN+rVV10": {"on_each_member's_sign": {"agree": 2, "disagree": 0}, "on_each_pair's_order": {"agree": 1, "disagree": 0}, "mean_difference": -0.1, "mean_absolute_difference_as_percent_of_the_mean_size": 6.9, "mean_absolute_difference_in_changes_between_members_as_percent_of_their_mean_size": 3.6}, "RPBE against r²SCAN+rVV10": {"on_each_member's_sign": {"agree": 2, "disagree": 0}, "on_each_pair's_order": {"agree": 1, "disagree": 0}, "mean_difference": -0.105, "mean_absolute_difference_as_percent_of_the_mean_size": 18.3, "mean_absolute_difference_in_changes_between_members_as_percent_of_their_mean_size": 47.7}}}, {"quantity": "the energy of the whole removal from this site by that reagent, in eV", "methods_and_checks": ["A model of a step in thermal atomic layer etching. Materials and reagents are varied systematically, so this pair needn't be a known or workable etch. Each value is the energy of its equation's right side less the left, so a large positive one is a very unfavourable step. What isn't in square brackets is a gas. Each gas is the one written molecule, though some would condense or form dimers, as those of Al and Ga do strongly. Plane-wave PAW DFT, with no zero-point terms. Learned potentials proposed the structures, r²SCAN+rVV10 converged them, and any other method is a single point on those. RPBE has no dispersion term, so can put a state that dispersion binds, as it does a large adsorbed molecule, far too high. This sort missed our check against the temperatures at which chlorosilanes and TiCl₄ begin to etch fluoride powders, which tests only an order. Over 17 cases, the energy of an atom's whole removal from one flat face in r²SCAN+rVV10 put 28 of 38 like pairs (74%) in the measured order, where the mark was 75% and chance gives 50%. Those cases rest on seven slabs, and no other ligand or sort of surface was tested. With two or more ligands on the atom, one search alone can miss a far lower form. "], "members": [{"member": "1", "note": "[surface] + Al(CH₃)₃ → [vacancy] + SnF₃(CH₃) + AlF(CH₃)₂.", "r²SCAN+rVV10": 2.7, "HSE06-D3(BJ)": 2.16, "rev-vdW-DF2": 1.39, "RPBE": -0.33, "ωB97M-V": 2.39}, {"member": "2", "note": "[surface] + 2 Al(CH₃)₃ → [vacancy] + SnF₂(CH₃)₂ + 2 AlF(CH₃)₂.", "r²SCAN+rVV10": 1.3, "HSE06-D3(BJ)": 0.74, "rev-vdW-DF2": -0.02, "RPBE": -1.66, "ωB97M-V": 0.94}, {"member": "3", "note": "[surface] + 3 Al(CH₃)₃ → [vacancy] + SnF(CH₃)₃ + 3 AlF(CH₃)₂.", "r²SCAN+rVV10": 0.2, "HSE06-D3(BJ)": -0.39, "rev-vdW-DF2": -1.12, "RPBE": -2.7, "ωB97M-V": -0.21}, {"member": "4", "note": "[surface] + 4 Al(CH₃)₃ → [vacancy] + Sn(CH₃)₄ + 4 AlF(CH₃)₂. Its own record lists a doubt.", "r²SCAN+rVV10": -0.78, "HSE06-D3(BJ)": -1.4, "rev-vdW-DF2": -2.11, "RPBE": -3.61, "ωB97M-V": -1.24}], "agreement": {"margin": 0.03, "all methods but RPBE": {"on_each_member's_sign": {"agree": 2, "disagree": 1, "too_close_to_tell": 1}, "on_each_pair's_order": {"agree": 6, "disagree": 0}}, "all methods": {"on_each_member's_sign": {"agree": 1, "disagree": 3}, "on_each_pair's_order": {"agree": 6, "disagree": 0}}, "HSE06-D3(BJ) against r²SCAN+rVV10": {"on_each_member's_sign": {"agree": 3, "disagree": 1}, "on_each_pair's_order": {"agree": 6, "disagree": 0}, "mean_difference": -0.578, "mean_absolute_difference_as_percent_of_the_mean_size": 46.4, "mean_absolute_difference_in_changes_between_members_as_percent_of_their_mean_size": 2.3}, "rev-vdW-DF2 against r²SCAN+rVV10": {"on_each_member's_sign": {"agree": 2, "disagree": 1, "too_close_to_tell": 1}, "on_each_pair's_order": {"agree": 6, "disagree": 0}, "mean_difference": -1.32, "mean_absolute_difference_as_percent_of_the_mean_size": 106.0, "mean_absolute_difference_in_changes_between_members_as_percent_of_their_mean_size": 0.5}, "ωB97M-V against r²SCAN+rVV10": {"on_each_member's_sign": {"agree": 3, "disagree": 1}, "on_each_pair's_order": {"agree": 6, "disagree": 0}, "mean_difference": -0.385, "mean_absolute_difference_as_percent_of_the_mean_size": 30.9, "mean_absolute_difference_in_changes_between_members_as_percent_of_their_mean_size": 4.3}, "RPBE against r²SCAN+rVV10": {"on_each_member's_sign": {"agree": 1, "disagree": 3}, "on_each_pair's_order": {"agree": 6, "disagree": 0}, "mean_difference": -2.93, "mean_absolute_difference_as_percent_of_the_mean_size": 235.3, "mean_absolute_difference_in_changes_between_members_as_percent_of_their_mean_size": 5.7}}}]}